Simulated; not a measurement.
{"material": "amorphous SiO₂/largely crystalline HfO₂ with an oxide layer of Hg", "family": "dipole layers between amorphous silica and largely crystalline hafnia", "design": {"dopant": "Hg", "codopant": null, "share": 50}, "added_cations_1e14_per_cm2": {"Hg": 7.26}, "method": "Learned potentials made this structure. NEP89 quenched the two films, and PET-MAD relaxed them, and then, with every mass set to 25 u, melted the middle of the stack at 5000 K, held it at 3200 K for 4.5 ps, cooled it to 1400 K in 9 ps and then to 100 K, and relaxed it. r²SCAN at 500 eV (PAW, Γ point, dipole correction) then relaxed it for up to 12 steps, towards 0.12 eV/Å. Atoms tagged 0 stayed where the potentials put them, and those tagged 2 moved as one body. The undoped stacks' and crystalline oxides' values were calculated beforehand in the DFT code, with the same PAW files. A threshold shift is the vacuum step of a blank, which is the same stack with a layer of HfO₂, less this stack's.", "check_against_measurements": "This method missed its check: for six elements, differences between mean shifts were 0.32 V off, where 0.25 was allowed and predicting no change gives 0.44. That supports a large change's direction, and not its size. The other quantities are unchecked. No measured shift was compared for Hg.", "limits": "There is no silicon channel, gate metal or fixed charge, and the layer was put at the interface by hand. The potentials have no explicit long-range electrostatics. PET-MAD's energies favour large dipoles more than r²SCAN's do, so it probably exaggerates differences between layers. The slab's free faces can set its gap. The melt's height is fixed by an assumed volume for each oxide, which the added thickness mostly repeats.", "note": "This is one small glass. Its step scatters from glass to glass by 0.6 to 1.2 V, depending on the layer, so only the mean of many is a prediction. A state's shares are as the DFT code divides it among the atoms, and another division would give other shares.", "zero_of_the_shifts": "The blank only adds HfO₂ to HfO₂, which should shift nothing, yet its vacuum step lies 0.26 ± 0.05 V from that of the stack with no layer, for an unknown cause. So the zero of these shifts is unsure by about that much, and those from the blank were mostly more negative than the measured ones.", "left_out_of_the_mean_because": "the gap was under 0.2 eV", "r2SCAN": {"vacuum_step_hafnia_less_silica_eV": -0.972, "slab_gap_eV": 0.055, "highest_filled_state_shares": {"O": 0.96, "Si": 0.0, "Hf": 0.04, "Hg": 0.0}, "lowest_empty_state_shares": {"O": 0.82, "Si": 0.0, "Hf": 0.03, "Hg": 0.15}, "threshold_shift_V": -0.886, "largest_force_left_eV_per_angstrom": 0.122, "dopants": {"Hg": {"effective_coordination_number": 2.61, "oxygen_bond_angstrom": 2.159, "share_of_its_oxygens_on_Si": 0.5, "share_of_its_oxygens_on_Hf": 0.5}}, "Si_O_Si_bridges": 41, "oxygens_on_one_Si": 15, "O_O_bonds": 0}, "structure_from_the_learned_potentials": {"cell_angstrom": [10.5, 10.5, 29.0], "elements": "O O Si O Si O O O O O Si Si O O O O O O O Si O O Si O O O O O Si O O O O Si O Si O Si O O Si O O O Si O O O Si O Si Si Si Si Si O O O O O O O O O Si Si Si Si O Si O Si Hf O O O Hf Hf O O O O O O Hf Hf O O O O O O O O O O O O O O O Hf Hf O O Hf Hf O O Hf Hf O O O Hf O O Hf Hf Hf O Hf O O O O O Hf O O Hf Hf O Hf O O O O Hf Hf O O Hf Hf O O O O Hg Hg O Hg Hg Hg Hg O O O Hg Hg", "tags": "0001001101111000001110110011010100000101011001001011111111001111100000001122122121212221211112212222221121111222212211221121211222112111121211121111111111111111", "positions_angstrom": [[3.497, 2.172, 6.208], [4.709, 10.22, 8.535], [0.591, 2.062, 8.57], [7.322, 2.53, 9.188], [2.102, 1.363, 6.218], [1.678, 7.81, 5.11], [0.633, 2.138, 10.198], [2.716, 3.804, 11.748], [9.574, 1.588, 8.226], [8.809, 1.001, 10.54], [5.995, 3.41, 9.12], [9.117, 5.251, 11.361], [4.815, 4.479, 13.029], [1.025, 2.388, 5.552], [9.637, 4.157, 6.301], [4.038, 8.484, 5.762], [7.383, 0.137, 8.177], [5.687, 0.768, 6.368], [5.754, 6.894, 10.026], [4.199, 4.484, 11.517], [10.001, 6.149, 10.317], [10.448, 8.305, 8.843], [4.376, 10.229, 10.142], [5.262, 3.809, 10.498], [1.365, 6.654, 7.49], [8.922, 6.267, 7.921], [8.126, 7.958, 9.812], [2.343, 7.636, 9.724], [2.509, 8.99, 5.868], [6.807, 8.568, 11.957], [2.26, 10.498, 5.343], [2.936, 0.372, 10.562], [4.19, 7.248, 8.139], [8.236, 1.189, 9.045], [9.948, 6.637, 5.575], [6.011, 10.142, 7.509], [7.526, 5.428, 5.881], [4.098, 7.246, 9.813], [5.747, 3.474, 6.282], [9.12, 4.424, 15.25], [4.978, 2.168, 6.822], [7.292, 3.705, 13.3], [9.111, 3.729, 10.837], [4.911, 2.234, 8.465], [9.001, 5.64, 6.429], [7.696, 6.007, 11.478], [5.216, 6.1, 6.242], [1.629, 1.094, 7.766], [9.756, 2.236, 11.096], [0.963, 3.523, 7.93], [6.215, 4.774, 13.87], [9.368, 7.158, 9.184], [3.006, 1.827, 17.507], [10.011, 5.51, 14.438], [7.015, 7.374, 10.848], [3.73, 5.94, 10.886], [2.148, 7.817, 13.12], [9.914, 5.338, 12.779], [6.573, 4.87, 8.335], [2.074, 9.091, 7.42], [5.329, 9.91, 13.706], [5.588, 0.306, 11.087], [0.77, 9.103, 15.741], [1.078, 5.069, 14.682], [6.312, 10.094, 12.388], [6.244, 4.941, 6.728], [4.938, 7.596, 6.77], [1.471, 7.997, 8.416], [6.199, 8.6, 7.042], [1.042, 6.544, 5.891], [1.518, 5.007, 5.608], [0.704, 3.779, 6.327], [9.74, 8.052, 16.735], [2.546, 0.382, 18.08], [6.393, 6.623, 22.075], [9.893, 4.1, 21.885], [7.871, 4.538, 16.901], [8.143, 5.508, 22.367], [8.139, 9.387, 23.821], [8.143, 9.108, 15.881], [6.393, 4.098, 21.883], [0.584, 6.459, 17.028], [2.892, 6.622, 22.076], [5.522, 8.037, 19.042], [4.642, 5.508, 22.367], [1.141, 0.26, 22.353], [8.146, 6.948, 23.887], [7.917, 2.672, 17.508], [9.892, 1.379, 22.067], [8.533, 6.428, 17.519], [10.366, 7.854, 18.888], [7.547, 0.501, 12.827], [4.7, 5.547, 20.248], [4.64, 9.388, 23.825], [4.642, 6.947, 23.89], [4.165, 1.335, 16.417], [6.39, 9.351, 21.871], [4.641, 4.134, 23.836], [9.893, 6.625, 22.065], [4.64, 1.692, 23.882], [9.893, 9.354, 21.869], [6.393, 8.097, 23.458], [3.078, 4.586, 19.553], [8.106, 0.259, 20.215], [2.892, 9.348, 21.871], [8.246, 1.992, 13.889], [10.017, 5.872, 19.075], [2.83, 5.147, 17.678], [4.662, 0.028, 20.228], [1.141, 5.508, 22.366], [9.893, 8.095, 23.452], [1.143, 4.134, 23.838], [1.142, 1.691, 23.884], [1.892, 2.618, 16.629], [2.892, 8.097, 23.458], [2.891, 1.375, 22.066], [1.244, 5.34, 20.119], [6.439, 9.709, 19.591], [9.892, 2.841, 23.465], [6.392, 2.84, 23.463], [10.112, 4.25, 17.898], [5.422, 10.472, 15.87], [8.141, 4.134, 23.839], [4.568, 8.49, 15.934], [2.89, 4.098, 21.882], [6.45, 10.428, 17.637], [9.485, 10.044, 17.828], [4.64, 0.259, 22.351], [1.137, 6.947, 23.887], [6.392, 1.375, 22.069], [9.644, 9.473, 19.768], [8.278, 0.854, 16.854], [8.142, 1.692, 23.886], [2.84, 9.784, 19.71], [2.887, 8.026, 18.948], [6.873, 1.213, 15.307], [0.987, 10.358, 20.261], [1.141, 9.386, 23.824], [1.203, 4.554, 16.684], [8.142, 0.262, 22.352], [6.152, 6.442, 13.597], [7.878, 8.225, 19.836], [6.546, 6.469, 19.669], [2.892, 2.841, 23.461], [9.918, 2.079, 12.67], [6.218, 5.319, 18.03], [9.615, 7.013, 14.826], [3.377, 2.756, 18.813], [7.328, 7.785, 14.609], [1.768, 5.809, 12.361], [8.306, 5.558, 20.177], [4.216, 7.715, 13.746], [2.203, 9.414, 11.824], [5.095, 6.737, 16.952], [1.216, 0.431, 14.757], [4.317, 8.678, 10.642], [9.471, 1.366, 15.337], [6.326, 4.696, 15.484], [2.189, 2.152, 13.07], [2.212, 8.358, 17.046]]}, "structure_after_r2SCAN": {"cell_angstrom": [10.5, 10.5, 29.0], "elements": "O O Si O Si O O O O O Si Si O O O O O O O Si O O Si O O O O O Si O O O O Si O Si O Si O O Si O O O Si O O O Si O Si Si Si Si Si O O O O O O O O O Si Si Si Si O Si O Si Hf O O O Hf Hf O O O O O O Hf Hf O O O O O O O O O O O O O O O Hf Hf O O Hf Hf O O Hf Hf O O O Hf O O Hf Hf Hf O Hf O O O O O Hf O O Hf Hf O Hf O O O O Hf Hf O O Hf Hf O O O O Hg Hg O Hg Hg Hg Hg O O O Hg Hg", "tags": "0001001101111000001110110011010100000101011001001011111111001111100000001122122121212221211112212222221121111222212211221121211222112111121211121111111111111111", "positions_angstrom": [[3.497, 2.172, 6.208], [4.709, 10.22, 8.535], [0.591, 2.062, 8.57], [7.318, 2.526, 9.199], [2.102, 1.363, 6.218], [1.678, 7.81, 5.11], [0.667, 2.11, 10.193], [2.635, 3.859, 11.661], [9.574, 1.588, 8.226], [8.824, 0.993, 10.534], [5.991, 3.405, 9.11], [9.144, 5.2, 11.316], [4.757, 4.393, 12.999], [1.025, 2.388, 5.552], [9.637, 4.157, 6.301], [4.038, 8.484, 5.762], [7.383, 0.137, 8.177], [5.687, 0.768, 6.368], [5.775, 6.929, 10.036], [4.131, 4.442, 11.477], [10.032, 6.15, 10.29], [10.448, 8.305, 8.843], [4.454, 10.247, 10.152], [5.241, 3.822, 10.476], [1.365, 6.654, 7.49], [8.922, 6.267, 7.921], [8.148, 7.964, 9.82], [2.332, 7.587, 9.724], [2.509, 8.99, 5.868], [6.852, 8.491, 12.019], [2.26, 10.498, 5.343], [3.148, 0.535, 10.68], [4.19, 7.248, 8.139], [8.236, 1.189, 9.045], [9.948, 6.637, 5.575], [6.011, 10.142, 7.509], [7.526, 5.428, 5.881], [4.131, 7.27, 9.805], [5.747, 3.474, 6.282], [9.081, 4.237, 15.018], [4.978, 2.168, 6.822], [7.264, 3.601, 13.099], [9.137, 3.709, 10.741], [4.911, 2.234, 8.465], [9.001, 5.64, 6.429], [7.744, 5.986, 11.462], [5.216, 6.1, 6.242], [1.629, 1.094, 7.766], [9.778, 2.225, 11.049], [0.963, 3.523, 7.93], [6.196, 4.588, 13.791], [9.369, 7.169, 9.158], [3.131, 1.593, 17.401], [10.109, 5.318, 14.332], [7.056, 7.358, 10.849], [3.758, 5.956, 10.879], [2.37, 7.829, 13.101], [10.036, 5.256, 12.672], [6.573, 4.87, 8.335], [2.074, 9.091, 7.42], [5.376, 9.99, 13.63], [5.79, 0.21, 10.993], [0.857, 8.98, 15.574], [1.111, 4.783, 14.663], [6.416, 10.071, 12.363], [6.244, 4.941, 6.728], [4.938, 7.596, 6.77], [1.471, 7.997, 8.416], [6.199, 8.6, 7.042], [1.042, 6.544, 5.891], [1.518, 5.007, 5.608], [0.704, 3.779, 6.327], [9.812, 7.979, 16.581], [2.963, 0.026, 17.864], [6.638, 6.545, 21.859], [10.138, 4.022, 21.669], [7.946, 4.44, 16.722], [8.388, 5.43, 22.151], [8.384, 9.309, 23.604], [8.255, 8.993, 15.724], [6.638, 4.021, 21.667], [0.853, 6.414, 16.932], [3.138, 6.545, 21.86], [5.335, 8.092, 19.426], [4.887, 5.431, 22.151], [1.386, 0.182, 22.136], [8.391, 6.87, 23.671], [8.042, 2.616, 17.412], [10.137, 1.302, 21.851], [8.863, 6.245, 17.278], [10.471, 7.764, 18.789], [7.689, 0.426, 12.806], [4.881, 5.378, 20.019], [4.885, 9.31, 23.608], [4.888, 6.87, 23.674], [4.256, 1.413, 16.206], [6.635, 9.273, 21.655], [4.886, 4.056, 23.62], [10.138, 6.548, 21.849], [4.886, 1.614, 23.665], [10.138, 9.276, 21.653], [6.638, 8.02, 23.241], [3.26, 4.381, 19.424], [8.364, 0.14, 19.992], [3.138, 9.271, 21.654], [8.311, 1.981, 13.83], [10.197, 5.759, 19.0], [3.008, 4.86, 17.514], [4.849, 0.082, 20.012], [1.386, 5.43, 22.15], [10.138, 8.018, 23.236], [1.388, 4.056, 23.622], [1.387, 1.614, 23.667], [1.86, 2.275, 16.628], [3.138, 8.019, 23.242], [3.137, 1.297, 21.849], [1.469, 5.269, 19.929], [6.621, 9.718, 19.436], [10.138, 2.764, 23.249], [6.637, 2.763, 23.247], [10.312, 4.177, 17.766], [5.442, 10.48, 15.693], [8.386, 4.056, 23.623], [4.51, 8.556, 15.882], [3.136, 4.021, 21.666], [6.539, 10.318, 17.467], [9.68, 9.966, 17.601], [4.886, 0.181, 22.135], [1.383, 6.869, 23.671], [6.637, 1.298, 21.853], [10.027, 9.513, 19.537], [8.353, 0.787, 16.758], [8.387, 1.614, 23.669], [3.278, 9.425, 19.524], [3.277, 7.704, 18.458], [6.98, 1.173, 15.235], [1.375, 10.171, 19.978], [1.386, 9.309, 23.607], [1.396, 4.267, 16.588], [8.387, 0.184, 22.136], [6.167, 6.293, 13.596], [7.843, 8.117, 19.281], [6.646, 6.483, 19.583], [3.137, 2.763, 23.245], [9.969, 2.119, 12.625], [6.429, 5.553, 17.789], [9.728, 6.824, 14.747], [3.471, 2.508, 18.708], [7.402, 7.654, 14.507], [1.571, 6.258, 11.658], [8.428, 5.534, 19.976], [4.28, 7.227, 13.433], [2.502, 9.815, 12.3], [5.333, 6.976, 16.838], [1.202, 0.46, 14.672], [4.265, 8.696, 10.639], [9.569, 1.288, 15.254], [6.368, 4.438, 15.386], [2.113, 2.252, 12.936], [2.277, 8.12, 16.768]]}, "run_times": ["melt and quench of 2 cells with the learned potential PET-MAD, 64 runs (160 atoms): 2,447 to 7,797 s each on 4 vCPUs (AMD EPYC, Intel Xeon).", "r²SCAN relaxation, 121 runs (160 atoms): 114 to 1,939 s each on 16 vCPUs (AMD EPYC, Intel Xeon).", "HSE06 single point, 3 runs (160 atoms): 553 to 1,151 s each on 16 vCPUs (AMD EPYC, Intel Xeon)."]}